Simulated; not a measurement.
{"formula": "TlInTe2", "space_group": "I4/mcm", "property": "Seebeck coefficient against doping and temperature", "of": {"carriers": "electrons"}, "method": {"name": "Boltzmann equation at a constant relaxation time, on HSE06's bands with spin–orbit coupling, as our own script fitted them to its levels and r²SCAN's", "program": "The DFT code and BoltzTraP2 26.3.1", "known_error": "In our tests on 16 doped crystals with gaps under 1 eV in r²SCAN, it missed 66 measured coefficients by 20 μV/K in the median, and nine in ten by under 70."}, "notes": ["BoltzTraP2 interpolated the bands from 230 k-points that symmetry leaves distinct, and misses further points near the edges by about 1 meV.", "Each mass is that of one parabolic band with as many electrons and the same conductivity or Seebeck coefficient. Those are of the electrons alone, and count the undoped crystal's own among them.", "The values without an axis are for grains of all orientations side by side.", "While one sign of carrier conducts, the coefficient depends on how the relaxation time changes with energy, and not on its length. The second set of values has scattering in proportion to the density of states, which in doped crystals missed measurements by more, nearly always falling short, and sometimes had the wrong sign.", "The highest power factor is sought among the dopings of 10¹⁷ to 10²¹ per cm³ that give the coefficient the carriers' own sign, and leave the Fermi level within 0.5 eV of the gap.", "Doping only moves the Fermi level in the static crystal's bands, which is crude at 10²¹ per cm³. Phonon drag and polarons are left out, and whether the crystal can be so doped or so heated isn't calculated.", "The remaining notes are on the crystal's structure and ground state.", "Without spin–orbit coupling, a narrow gap in r²SCAN+rVV10 of a compound of Sb, Te, Hg or Tl can be too wide as well as too narrow."], "caution": "Some of these results are doubtful; see the notes after them.", "values": {"net_doping_per_cm3": [1e+18, 1e+19, 1e+20, 1e+21], "seebeck_coefficient_microvolt_per_K": {"300 K": [-482, -288, -123, -31], "600 K": [-583, -386, -200, -60], "900 K": [-523, -439, -248, -84]}, "seebeck_coefficient_with_scattering_by_density_of_states_microvolt_per_K": {"300 K": [-413, -225, -79, -7], "600 K": [-521, -326, -149, -23], "900 K": [-328, -378, -194, -39]}, "seebeck_coefficient_by_axis_microvolt_per_K": {"a": {"300 K": [-481, -286, -118, -31], "600 K": [-577, -380, -194, -59], "900 K": [-478, -433, -243, -82]}, "c": {"300 K": [-485, -292, -131, -32], "600 K": [-593, -396, -210, -62], "900 K": [-599, -449, -257, -86]}}, "conductivity_over_relaxation_time_1e18_per_ohm_m_s": {"300 K": [0.092, 0.9, 8.2, 69], "600 K": [0.081, 0.81, 7.8, 66], "900 K": [0.092, 0.76, 7.4, 62]}, "conductivity_over_relaxation_time_by_axis_1e18_per_ohm_m_s": {"a": {"300 K": [0.088, 0.86, 7.7, 58], "600 K": [0.076, 0.75, 7.1, 56], "900 K": [0.086, 0.68, 6.6, 53]}, "c": {"300 K": [0.099, 0.97, 9.1, 90], "600 K": [0.093, 0.93, 9.2, 86], "900 K": [0.1, 0.9, 9.0, 81]}}, "undoped_seebeck_coefficient_microvolt_per_K": {"600 K": -154, "900 K": -144}, "undoped_seebeck_coefficient_with_scattering_by_density_of_states_microvolt_per_K": {"600 K": 280, "900 K": 179}, "undoped_seebeck_coefficient_by_axis_microvolt_per_K": {"a": {"600 K": 11, "900 K": -23}, "c": {"600 K": -624, "900 K": -447}}, "undoped_conductivity_over_relaxation_time_1e18_per_ohm_m_s": {"600 K": 0.0019, "900 K": 0.05}, "undoped_conductivity_over_relaxation_time_by_axis_1e18_per_ohm_m_s": {"a": {"600 K": 0.0021, "900 K": 0.054}, "c": {"600 K": 0.0015, "900 K": 0.043}}, "undoped_carriers_of_each_sign_per_cm3": {"600 K": 1.3e+16, "900 K": 3.8e+17}, "fermi_level_above_the_conduction_band_bottom_eV": {"300 K": [-0.08, -0.02, 0.07, 0.32], "600 K": [-0.22, -0.1, 0.04, 0.31], "900 K": [-0.37, -0.2, -0.01, 0.3]}, "conductivity_mass_in_electron_masses": {"300 K": [0.31, 0.31, 0.35, 0.41], "600 K": [0.35, 0.35, 0.36, 0.43], "900 K": [0.37, 0.37, 0.38, 0.45]}, "seebeck_mass_in_electron_masses": {"300 K": [0.92, 0.93, 1.0, 1.1], "600 K": [1.0, 1.0, 1.0, 1.0], "900 K": [1.0, 1.0, 1.0, 0.97]}, "highest_power_factor_over_relaxation_time_1e10_W_per_m_K2_s": {"300 K": 12, "600 K": 35, "900 K": 58}, "doping_at_that_power_factor_per_cm3": {"300 K": 1e+20, "600 K": 3e+20, "900 K": 4e+20}, "seebeck_coefficient_at_that_power_factor_microvolt_per_K": {"300 K": -110, "600 K": -136, "900 K": -152}, "gap_of_these_bands_eV": 0.84}, "structure": {"cell": {"a": 8.524, "c": 7.22}, "sites": [["Tl", "4a", 0, 0, 0.25], ["In", "4b", 0, 0.5, 0.25], ["Te", "8h", 0.1803, 0.6803, 0]], "relaxed_in": "r²SCAN+rVV10", "starting_structure": "a measured one from the Crystallography Open Database"}, "ground_state": {"method": "r²SCAN+rVV10", "program": "dft", "energy_above_hull_meV_per_atom": 0, "magnetic_order": "none"}, "notes_on_the_results": {"notes": ["The bands are r²SCAN's, corrected by a fit to HSE06's own levels at 36 k-points. Near the edges the fit misses a point that is left out of it by about 3 meV, on average.", "The bands have a gap of 0.84 eV, against a gap of 0.64 eV in r²SCAN with spin–orbit coupling.", "Within 0.3 eV of their bottom, the conduction bands have minima at a point near k = (0.5, 0.5, 0.25) (4 valleys) and at a point near k = (1, 0, 0.11) (2 valleys, 0.01 eV higher). Here k is in the reciprocal axes of the conventional cell. Valleys with a barrier of under 15 meV between them count as one.", "The undoped crystal's own electrons and holes change the coefficient by 10 μV/K or more up to 10¹⁸ per cm³ at 900 K, and the second set's often at heavier doping and lower temperature too. Those values hang on the gap, and on giving electrons and holes the same relaxation time.", "The undoped values hang on the gap, and the coefficient above all on the assumption that electrons and holes have the same relaxation time. At 600 and 900 K the two sets disagree even in its sign, so the bands alone don't settle it. At 600 K they hold only for a perfect crystal, since a real one's defects can outnumber so few carriers. At 300 K the gap is too wide for the sums to give them."]}, "run_times": {"this_property": ["r²SCAN single point, 2 runs (8 atoms): 5 s (32 k-points) and 13 s (144 k-points) on 4 vCPUs (AMD EPYC).", "r²SCAN single point with band energies, 6 runs (8 atoms, 5×5×5 k-mesh): from 9 s to 14 s (both of those: bands at 10 k-points) on 4 vCPUs (AMD EPYC), summing to 64 s.", "r²SCAN+SOC single point with band energies, 5 runs (8 atoms, 4×4×4 k-mesh): from 14 s (bands at 23 k-points) to 25 s (bands at 96 k-points) on 16 vCPUs, summing to 91 s.", "r²SCAN+SOC single point with band energies, 2 runs (8 atoms, 4×4×4 k-mesh, bands at 6 k-points): 21 to 30 s each on 4 vCPUs (Intel Xeon).", "Gaussian-process model of a hybrid's correction to the bands, 3 runs: 1 s each on 4 vCPUs (AMD EPYC), summing to 3 s.", "HSE06+SOC single point with band energies, 2 runs (8 atoms, 3×3×3 k-mesh, light settings): 1.8 min (bands at 18 k-points) and 2.1 min (bands at 12 k-points) on 16 vCPUs (Intel Xeon).", "BoltzTraP2, band interpolation and Boltzmann transport (8 atoms, 6 bands, 230 irreducible k-points): 9 s on 4 vCPUs (AMD EPYC).", "BoltzTraP2, band interpolation and search for valleys (8 atoms, 6 bands, 230 irreducible k-points): 7 s on 4 vCPUs (AMD EPYC).", "Together these used 96 vCPU-minutes."]}}